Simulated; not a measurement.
{"formula": "Ce2MgNi2", "space_group": "P4/mbm", "property": "plasma frequency and Fermi velocity", "method": {"name": "r²SCAN", "program": "The DFT code and BoltzTraP2 26.3.1", "known_error": "In our tests on 28 metals, its plasma frequencies missed the measured ones by 13% in the median and were mostly too high, most of all in the magnets Fe and FeSn, at 1.7 and 2.6 times the measured."}, "notes": ["BoltzTraP2 interpolated the bands from 665 irreducible k-points. The sums over the Fermi surface are at 300 K, without spin–orbit coupling. The plasma frequency is Drude's, unscreened. All electrons are taken to have one mean free path λ, which isn't calculated. Correlations that make electrons heavier are left out.", "These are the figures of the magnetic order that is given, and can change much with that order.", "Where Ce's 4f states lie at the Fermi level, their correlation can make the real velocity and plasma frequency far lower.", "The remaining notes are on the crystal's structure and ground state.", "r²SCAN leaves the 4f electron of trivalent Ce at the Fermi level, which can make an insulator a metal. A partly filled 4f shell has several states in r²SCAN, and a calculation can end in one that is up to 0.1 eV per atom above the lowest.", "r²SCAN can give a metal moments that are too large, or that the real one lacks, and can choose the wrong order."], "caution": "The crystal's structure or ground state is in some doubt; see the notes after the results.", "structure": {"cell": {"a": 7.573, "c": 3.549}, "sites": [["Ce", "4g", 0.1695, 0.6695, 0], ["Mg", "2b", 0, 0, 0.5], ["Ni", "4h", 0.3727, 0.8727, 0.5]], "relaxed_in": "r²SCAN", "starting_structure": "a calculated one from the Materials Project"}, "values": {"plasma_frequency_eV": 2.68, "rms_fermi_velocity_1e5_m_per_s": 2.09, "resistivity_times_mean_free_path_1e-16_ohm_m2": 16.8, "lowest_plasma_frequency_eV": 2.67, "highest_plasma_frequency_eV": 2.7, "resistivity_times_mean_free_path_along_best_axis_1e-16_ohm_m2": 16.7, "resistivity_times_mean_free_path_along_worst_axis_1e-16_ohm_m2": 17.0, "spin_polarisation_of_current_percent": -30}, "ground_state": {"method": "r²SCAN", "program": "dft", "energy_above_hull_meV_per_atom": 64, "magnetic_order": "ferromagnetic", "kind_of_order_is_decided_in_this_method": false}, "notes_on_the_results": {"notes": ["The plasma frequency is 2.67 eV in the ab plane and 2.70 along c, with a root mean square of 2.68.", "The resistivity times λ is 16.7 × 10⁻¹⁶ Ω m² in the ab plane and 17.0 along c, with a harmonic mean of 16.8.", "The mean plasma frequency is 1.59 eV for the majority spin and 2.16 eV for the minority spin, which add in squares. In these sums the two spins have 0.87 and 0.41 states per eV and atom, with root-mean-square velocities of 1.51 and 2.97 × 10⁵ m/s. With one relaxation time, the current's spin polarisation is 30%, in favour of the minority spin.", "The remaining notes are on the crystal's structure and ground state.", "One structure of this formula that might lie lower, Ce₂MgNi₂ (from the Materials Project, space group P2_1/c, with 40 atoms in its primitive cell), went uncalculated, so the energy above the hull may be too low.", "The magnetic order is undecided, since the lowest states are too close to rank with confidence."]}, "run_times": {"this_property": ["r²SCAN single point with band energies, 8 runs (10 atoms, 448 k-points, spin-polarised): from 81 s (bands at 48 k-points) to 2.7 min (bands at 333 k-points) on 16 vCPUs (AMD EPYC), summing to 15 min.", "BoltzTraP2, band interpolation and Boltzmann transport, 4 runs (10 atoms, 30 bands): from 7 s (48 irreducible k-points) to 13 s (665 irreducible k-points) on 4 vCPUs (Intel Xeon), summing to 36 s.", "Together these used 4.0 vCPU-hours."]}}